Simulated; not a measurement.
{"formula": "ScTiCo", "space_group": "P-62m", "property": "relaxed structure and formation energy", "method": {"name": "r²SCAN", "program": "dft", "known_error": "On alloys and other crystals with few anions or none in our tests, it missed measured formation enthalpies by 0.05 eV per atom and volumes by 1.5% on average. Its competing phases and elements may have used any of our builds. Put on one zero, their energies agreed within 0.13 meV per atom in nine of ten, but about one magnetic run in fifty ended in another state."}, "notes": ["A learned potential took the relaxation's first steps, and DFT finished it. No distortion of lower symmetry was looked for, except any that an order of spins or orbitals brings, so the crystal may be unstable against one.", "The hull is built from a list of measured and predicted phases of these elements, in the same method. Most of those were relaxed by a learned potential and then loosely by DFT, which in a few left the potential's cell as it was.", "In our tests the cohesive energies of 22 transition metals missed by 0.4 eV per atom on average, and a compound carries its elements' errors in proportion.", "The states at the Fermi level are averaged over about 0.1 eV.", "A label such as Co1 counts that element's sites, in the structure's order.", "The formation energy is relative to hcp Sc (ferromagnetic in r²SCAN, unlike the real metal; the moments lower that metal by about 40 meV per Sc atom), ω-Ti (lower in r²SCAN than its usual form) and ferromagnetic fcc Co (lower in r²SCAN than its usual form).", "r²SCAN puts the magnetic metals Cr, Fe and Co too low in energy beside many of their compounds, so one that has been made can seem unstable, most of all where that element is among its competing phases. In our tests, the formation energies of CoSb, Co₂P, Zr₂Co, HfCo₂, FeGe, FeSi and Cr₃Si lay about 0.1 to 0.2 eV per atom above measured ones, but those of Pt's alloys with Cr or Fe (CrPt₃, FePt, FePt₃ and Fe₃Pt) lay about as far below."], "structure": {"cell": {"a": 6.253, "c": 4.353}, "sites": [["Sc", "3f", 0.4136, 0, 0], ["Ti", "3g", 0.7382, 0, 0.5], ["Co", "1a", 0, 0, 0], ["Co", "2d", "1/3", "2/3", 0.5]], "relaxed_in": "r²SCAN", "before_relaxation": {"source": "a calculated one from the Alexandria database", "space_group": "P-62m", "cell": {"a": 6.304, "c": 4.33}, "sites": [["Sc", "3f", 0.4141, 0, 0], ["Ti", "3g", 0.7402, 0, 0.5], ["Co", "1a", 0, 0, 0], ["Co", "2d", "1/3", "2/3", 0.5]]}}, "values": {"formation_energy_eV_per_atom": -0.165, "energy_above_hull_meV_per_atom": 107, "cohesive_energy_eV_per_atom": 4.64, "band_gap_eV": 0.0, "states_at_fermi_level_per_eV_per_atom": 1.14, "unenhanced_sommerfeld_coefficient_mJ_per_K2_per_mol_of_atoms": 2.68, "density_g_per_cm3": 5.13, "volume_Å3_per_atom": 16.38, "magnetic_order": "none", "dimensions_of_bonding": 3, "is_polar": false, "nearest_neighbours_Å": {"Ti–Co": 2.34, "Sc–Co": 2.59}, "neighbours": {"Sc": "5 Co (1 at 2.59 and 4 at 2.88 Å), 6 Ti (2 at 2.98 and 4 at 3.14 Å) and 4 Sc at 3.26 Å", "Ti": "4 Co (2 at 2.34 and 2 at 2.72 Å, the nearest two 101° apart), 2 Ti at 2.84 Å and 6 Sc (2 at 2.98 and 4 at 3.14 Å) [distorted cuboctahedron]", "Co1": "3 Sc at 2.59 Å and 6 Ti at 2.72 Å", "Co2": "3 Ti at 2.34 Å and 6 Sc at 2.88 Å"}, "shortest_distances_of_other_pairs_Å": {"Co–Co": 3.61}, "lowest_mixture_of_other_formulas": [{"formula": "TiCo", "space_group": "Pm-3m", "share_of_atoms": 0.667, "formation_energy_eV_per_atom": -0.408, "structure_is_from": "the Materials Project"}, {"formula": "Sc", "share_of_atoms": 0.333}], "energy_above_that_mixture_meV_per_atom": 107}, "notes_on_the_results": {"notes": ["Another structure of this formula, one from our own calculations in space group Pnma, lies 46 meV per atom below the crystal. That structure has a formation energy of −0.212 eV per atom and 16.4 Å³ per atom, and is listed with 12 atoms in its primitive cell. On its own mesh of k-points, that structure's gap is zero in r²SCAN.", "The relaxed crystal is itself among the listed phases, one from Alexandria.", "No lower state came from starting with parallel or opposed spins."]}, "run_times": {"relaxation_and_ground_state": ["The learned potential PET-OMat, first guess at the structure, which DFT may not use (9 atoms): 7 s on 4 vCPUs (AMD EPYC).", "r²SCAN single point, 10 runs (9 atoms): from 13 s (490 k-points, light settings) to 35 s (441 k-points, spin-polarised, light settings) on 4 vCPUs (AMD EPYC), summing to 3.9 min.", "r²SCAN single point, 9 runs (spin-polarised, light settings): from 18 s (9 atoms, 441 k-points) to 54 s (18 atoms, 216 k-points) on 16 vCPUs (AMD EPYC), summing to 5.0 min.", "r²SCAN relaxation (9 atoms, 324 k-points, 5 steps): 26 s on 4 vCPUs (AMD EPYC).", "r²SCAN relaxation (9 atoms, 704 k-points, 4 steps): 12 s on 16 vCPUs (AMD EPYC).", "r²SCAN single point with band energies (9 atoms, 441 k-points, bands at 152 k-points): 11 s on 16 vCPUs (AMD EPYC).", "Together these used 1.7 vCPU-hours."]}}